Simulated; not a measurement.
{"formula": "BaBi2F8", "space_group": "C2/m", "property": "Seebeck coefficient against doping and temperature", "of": {"carriers": "electrons"}, "method": {"name": "Boltzmann equation at a constant relaxation time, on r²SCAN's bands with spin–orbit coupling", "program": "The DFT code and BoltzTraP2 26.3.1", "known_error": "In our only tests with gaps over 1 eV in r²SCAN, on three oxides and TiCoSb, whose gaps reach 2.2 eV, it fell short of all 14 measured coefficients, typically by a third."}, "notes": ["BoltzTraP2 interpolated the bands from 253 k-points that symmetry leaves distinct, and misses further points near the edges by about 1 meV.", "Each mass is that of one parabolic band with as many electrons and the same conductivity or Seebeck coefficient.", "While one sign of carrier conducts, the coefficient depends on how the relaxation time changes with energy, and not on its length. The second set of values has scattering in proportion to the density of states, which in doped crystals missed measurements by more, nearly always falling short, and sometimes had the wrong sign.", "Doping only moves the Fermi level in the static crystal's bands, which is crude at 10²¹ per cm³. Phonon drag and polarons are left out, and whether the crystal can be so doped or so heated isn't calculated.", "The remaining notes are on the crystal's structure and ground state.", "Without spin–orbit coupling, the gap in r²SCAN of a compound of Pb, Bi or Po can be far wider than the real one, as it is in PbTe and Bi₂Te₃.", "With spin–orbit coupling a gap in r²SCAN is usually too narrow, so it needn't be nearer the real one than the gap without."], "caution": "Some of these results are doubtful; see the notes after them.", "values": {"net_doping_per_cm3": [1e+18, 1e+19, 1e+20, 1e+21], "seebeck_coefficient_microvolt_per_K": {"300 K": [-711, -512, -315, -126], "600 K": [-768, -570, -371, -173], "900 K": [-794, -595, -396, -196]}, "seebeck_coefficient_with_scattering_by_density_of_states_microvolt_per_K": {"300 K": [-674, -476, -284, -133], "600 K": [-782, -584, -387, -199], "900 K": [-814, -616, -418, -219]}, "seebeck_coefficient_by_axis_microvolt_per_K": {"best conducting": {"300 K": [-730, -532, -335, -146], "600 K": [-784, -586, -388, -187], "900 K": [-804, -606, -407, -205]}, "second": {"300 K": [-669, -470, -271, -62], "600 K": [-704, -506, -306, -97], "900 K": [-730, -531, -332, -129]}, "third": {"300 K": [-724, -526, -329, -141], "600 K": [-780, -582, -383, -183], "900 K": [-808, -610, -411, -211]}}, "conductivity_over_relaxation_time_1e18_per_ohm_m_s": {"300 K": [0.0082, 0.082, 0.81, 7.0], "600 K": [0.0067, 0.067, 0.66, 6.2], "900 K": [0.006, 0.06, 0.6, 5.7]}, "conductivity_over_relaxation_time_by_axis_1e18_per_ohm_m_s": {"best conducting": {"300 K": [0.016, 0.16, 1.6, 15], "600 K": [0.015, 0.15, 1.5, 15], "900 K": [0.015, 0.15, 1.5, 14]}, "second": {"300 K": [0.0076, 0.076, 0.73, 4.9], "600 K": [0.004, 0.04, 0.39, 2.8], "900 K": [0.0027, 0.027, 0.26, 2.0]}, "third": {"300 K": [0.00082, 0.0082, 0.082, 0.77], "600 K": [0.00075, 0.0075, 0.074, 0.72], "900 K": [0.00071, 0.0071, 0.071, 0.7]}}, "fermi_level_above_the_conduction_band_bottom_eV": {"300 K": [-0.15, -0.1, -0.03, 0.04], "600 K": [-0.36, -0.24, -0.12, 0.02], "900 K": [-0.58, -0.4, -0.22, -0.02]}, "conductivity_mass_in_electron_masses": {"300 K": [3.4, 3.4, 3.5, 4.0], "600 K": [4.2, 4.2, 4.2, 4.5], "900 K": [4.7, 4.7, 4.7, 4.9]}, "seebeck_mass_in_electron_masses": {"300 K": [5.4, 5.4, 5.3, 4.8], "600 K": [4.2, 4.2, 4.2, 3.8], "900 K": [3.4, 3.4, 3.4, 3.1]}, "highest_power_factor_over_relaxation_time_1e10_W_per_m_K2_s": {"300 K": 12, "600 K": 19, "900 K": 22}, "doping_at_that_power_factor_per_cm3": {"300 K": 5e+20, "600 K": 9e+20, "900 K": 1e+21}, "seebeck_coefficient_at_that_power_factor_microvolt_per_K": {"300 K": -175, "600 K": -183, "900 K": -196}, "gap_of_these_bands_eV": 4.12}, "structure": {"cell": {"a": 7.189, "b": 10.806, "c": 4.374, "beta": 100.86}, "sites": [["Ba", "2a", 0, 0, 0], ["Bi", "4h", 0, 0.3235, 0.5], ["F", "4g", 0, 0.2511, 0], ["F", "4i", 0.3826, 0, 0.2082], ["F", "8j", 0.1857, 0.1365, 0.5649]], "relaxed_in": "r²SCAN", "starting_structure": "a calculated one, made by putting other elements into a structure from the Materials Project or the Crystallography Open Database and relaxing it with the learned potential PET-OMat"}, "ground_state": {"method": "r²SCAN", "program": "dft", "energy_above_hull_meV_per_atom": 4, "magnetic_order": "none"}, "notes_on_the_results": {"notes": ["The bands have a gap of 4.12 eV, against a gap of 4.87 eV without spin–orbit coupling.", "Within 0.3 eV of their bottom, the conduction bands have minima at the zone-boundary point k = (0, 1, 0.5) (one valley). Here k is in the reciprocal axes of the conventional cell. Valleys with a barrier of under 15 meV between them count as one.", "The values without an axis are for grains of all orientations side by side. In so low a symmetry the axes are the conductivity's principal ones, which are found anew at each doping and temperature. It can conduct under 5% as well along the third as it does at best, so the coefficient there is of little use.", "The highest power factor is sought among the dopings of 10¹⁷ to 10²¹ per cm³ that give the coefficient the carriers' own sign, and leave the Fermi level within 0.5 eV of the gap. At 900 K it is still rising at one of those limits."]}, "run_times": {"this_property": ["r²SCAN+SOC single point with band energies, 2 runs (11 atoms, 72 k-points): 37 s (bands at 201 k-points) and 41 s (bands at 88 k-points) on 16 vCPUs (Intel Xeon).", "BoltzTraP2, band interpolation and Boltzmann transport (11 atoms, 4 bands, 253 irreducible k-points): 4 s on 4 vCPUs (Intel Xeon).", "BoltzTraP2, band interpolation and search for valleys (11 atoms, 4 bands, 253 irreducible k-points): 2 s on 4 vCPUs (Intel Xeon).", "Together these used 21 vCPU-minutes."]}}